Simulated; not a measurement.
{"formula": "CoRu3Al4", "space_group": "I4/mmm", "property": "relaxed structure and formation energy", "method": {"name": "r²SCAN", "program": "dft", "known_error": "On magnetic metals in our tests, it missed measured formation enthalpies by 0.08 eV per atom and volumes by 2% on average. Its competing phases and elements may have used one too. Put on one zero, their energies agreed within 0.13 meV per atom in nine of ten, but about one magnetic run in fifty ended in another state."}, "notes": ["A learned potential took the relaxation's first steps, and DFT finished it. No distortion of lower symmetry was looked for, except any that an order of spins or orbitals brings, so the crystal may be unstable against one.", "The hull is built from a list of measured and predicted phases of these elements, in the same method. Most of those were relaxed by a learned potential and then loosely by DFT, which in a few left the potential's cell as it was.", "In our tests the cohesive energies of 22 transition metals missed by 0.4 eV per atom on average, and a compound carries its elements' errors in proportion.", "The states at the Fermi level are averaged over about 0.1 eV.", "A label such as Ru1 counts that element's sites, in the structure's order.", "The formation energy is relative to ferromagnetic fcc Co (lower in r²SCAN than its usual form), hcp Ru and fcc Al.", "Our list of phases has no other structure of this formula, so none was compared.", "r²SCAN puts the magnetic metals Cr, Fe and Co too low in energy beside many of their compounds, so one that has been made can seem unstable, most of all where that element is among its competing phases. In our tests, the formation energies of CoSb, Co₂P, Zr₂Co, HfCo₂, FeGe, FeSi and Cr₃Si lay about 0.1 to 0.2 eV per atom above measured ones, but those of Pt's alloys with Cr or Fe (CrPt₃, FePt, FePt₃ and Fe₃Pt) lay about as far below."], "caution": "Some of these results are doubtful; see the notes after them.", "structure": {"cell": {"a": 4.169, "c": 11.846}, "sites": [["Co", "2a", 0, 0, 0], ["Ru", "2b", 0, 0, 0.5], ["Ru", "4e", 0, 0, 0.2493], ["Al", "8g", 0, 0.5, 0.1232]], "relaxed_in": "r²SCAN", "before_relaxation": {"source": "a calculated one from the Alexandria database", "space_group": "I4/mmm", "cell": {"a": 4.193, "c": 11.946}, "sites": [["Co", "2a", 0, 0, 0], ["Ru", "2b", 0, 0, 0.5], ["Ru", "4e", 0, 0, 0.2494], ["Al", "8g", 0, 0.5, 0.1224]]}}, "values": {"formation_energy_eV_per_atom": -0.67, "energy_above_hull_meV_per_atom": 7, "cohesive_energy_eV_per_atom": 5.42, "band_gap_eV": 0.0, "states_at_fermi_level_per_eV_per_atom": 0.6, "unenhanced_sommerfeld_coefficient_mJ_per_K2_per_mol_of_atoms": 1.4, "density_g_per_cm3": 7.58, "volume_Å3_per_atom": 12.87, "magnetic_order": "antiferromagnetic", "kind_of_order_is_decided_in_this_method": true, "net_moment_μB_per_formula_unit": 0.0, "dimensions_of_bonding": 3, "is_polar": false, "nearest_neighbours_Å": {"Co–Al": 2.54, "Ru–Al": 2.54}, "neighbours": {"Co": "8 Al at 2.54 Å and 6 Ru at 2.95 Å", "Ru1": "8 Al at 2.54 Å, 4 Co at 2.95 Å and 2 Ru at 2.97 Å", "Ru2": "8 Al (4 at 2.56 and 4 at 2.57 Å), 5 Ru (4 at 2.95 and 1 at 2.97 Å) and 1 Co at 2.95 Å", "Al": "2 Co at 2.54 Å, 6 Ru (2 at 2.54, 2 at 2.56 and 2 at 2.57 Å) and 6 Al (1 at 2.92, 4 at 2.95 and 1 at 3.00 Å)"}, "lowest_mixture_of_other_formulas": [{"formula": "RuAl", "space_group": "Pm-3m", "share_of_atoms": 0.5, "formation_energy_eV_per_atom": -0.712, "structure_is_from": "the Materials Project"}, {"formula": "CoRuAl2", "space_group": "Fm-3m", "share_of_atoms": 0.5, "formation_energy_eV_per_atom": -0.642, "structure_is_from": "the Materials Project"}], "energy_above_that_mixture_meV_per_atom": 7}, "notes_on_the_results": {"notes": ["The relaxed crystal is itself among the listed phases, one from Alexandria.", "Only some starts reach its moments, and DFT often gives such a metal moments that the real one lacks, so this one's may not be real."]}, "run_times": {"relaxation_and_ground_state": ["The learned potential PET-OMat, first guess at the structure, which DFT may not use (8 atoms): 10 s on 4 vCPUs (AMD EPYC).", "r²SCAN single point, 9 runs (8 atoms): from 8 s (100 k-points, spin-polarised) to 16 s (512 k-points, spin-polarised, light settings) on 4 vCPUs (AMD EPYC), summing to 1.7 min.", "r²SCAN single point, 4 runs (16 atoms, spin-polarised): from 14 s (256 k-points, light settings) to 44 s (576 k-points) on 16 vCPUs (AMD EPYC), summing to 95 s.", "r²SCAN relaxation, 8 runs: from 9 s (8 atoms, 1,152 k-points, 4 steps) to 69 s (16 atoms, 576 k-points, spin-polarised, 4 steps) on 16 vCPUs (AMD EPYC), summing to 2.9 min.", "r²SCAN single point with band energies (16 atoms, 576 k-points, bands at 347 k-points, spin-polarised): 58 s on 16 vCPUs (AMD EPYC).", "Together these used 94 vCPU-minutes."]}}